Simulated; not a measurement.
{"material": "amorphous Al₆₉Ba₃₁ oxide", "family": "amorphous high-κ oxides", "design": {"base": "Al", "second": "Ba", "second_percent": 31, "third": null, "third_percent": 0, "fourth": null, "fourth_percent": 0, "nitrogen": 0}, "nominal_atomic_percent": {"Al": 29.42, "Ba": 13.22, "O": 57.36}, "method": "One cell of this glass, which learned potentials quenched from the melt and DFT then relaxed. One cell's values scatter about the glass's. Springs kept the hot anions from pairing. So fast a quench leaves more disorder than a real glass has, and the composition may really crystallise or unmix. VASP then calculated the cells in r²SCAN+rVV10 at one k-point, without spin. A cell counts as relaxed if no force is over 0.15 eV/Å. A learned potential proposes how the ions follow a strain or a field, and directions in which it slides are pinned. That can leave one cell's modulus a fifth too high. The moduli are Voigt's averages, an upper bound. Neighbours are counted within 1.32 times the cation's usual distance to its three nearest anions, and their means are over the cations. The mean bond length averages each kind of bond's median. The formation energy is from the elements' crystals and molecules, whose runs had their own cutoff and k-meshes, with no correction. The electrons' responses are plain r²SCAN's. The spectrum is of independent electrons on a finer mesh, with the empty bands raised by HSE06's shift. Tauc's line is fitted where α is 30,000 to 200,000 per cm, and no gap is given where it ends well below the cells' lowest transitions. The index is at 633 nm, from ε∞ in a finite field, with that spectrum's dispersion.", "check_against_measurements": {"summary": "Against measurements on dense films and bulk glasses of oxides and oxynitrides, this method's mean error, and its root-mean-square error in a change, were: density 1% low and 5% (45 cases); Young's modulus 18% low and 21% (29 cases); index 1% high and 3% (34 cases); dielectric constant κ 3% low and 37% (76 cases); Tauc gap 13% low and 23% (31 cases, and 1 with no value). Over amorphous materials of all sorts, they were 1% high and 2% for 50 bond lengths, and 1% high and 13% for 53 coordination numbers. No formation energy or thermal conductivity was compared.", "properties": {"density": {"bar": "met", "least_change_taken_as_resolved": "12%"}, "Young's modulus": {"bar": "missed, with an error in a change of 21% (23% among films), against a bar of 11% and 64% for predicting no change", "least_change_taken_as_resolved": "26%"}, "refractive index": {"bar": "missed, with an error in a change of 4.1% among films, against a bar of 3.5% and 19% for predicting no change", "least_change_taken_as_resolved": "7%"}, "dielectric constant κ": {"bar": "missed, with an error in a change of 37% (45% among films), against a bar of 15% and 90% for predicting no change", "least_change_taken_as_resolved": "57%"}, "Tauc gap": {"bar": "missed, with an error in a change of 23%, against a bar of 9% and 39% for predicting no change", "least_change_taken_as_resolved": "26%"}, "mean bond length": {"bar": "missed, with an error in a change of 2.7% among films, against a bar of 2% and 22% for predicting no change", "least_change_taken_as_resolved": "4%"}, "mean coordination number": {"bar": "missed, with an error in a change of 13% (15% among films), against a bar of 10% and 69% for predicting no change", "least_change_taken_as_resolved": "17%"}}}, "atoms_in_the_cell": {"Al": 30, "Ba": 13, "O": 58}, "density_g_per_cm3": 3.818, "youngs_modulus_gpa": 73.646, "mean_coordination": 4.884, "mean_bond_length_angstrom": 2.199, "formation_energy_ev_per_atom": -3.263, "bulk_modulus_gpa": 61.141, "shear_modulus_gpa": 28.342, "failures": [], "structure_from_the_learned_potential": {"cubic_cell_side_angstrom": 11.563, "positions_angstrom": {"Al": [[6.852, 3.297, 2.773], [7.404, 6.193, 2.244], [3.958, 10.233, 4.659], [5.41, 4.692, 6.975], [11.133, 9.292, 1.534], [1.987, 6.517, 0.92], [1.16, 2.786, 3.275], [4.69, 5.994, 9.463], [7.314, 6.662, 8.009], [6.984, 1.046, 0.69], [7.832, 10.0, 8.382], [0.487, 4.53, 10.594], [5.113, 11.353, 9.951], [3.324, 8.834, 10.615], [11.023, 1.828, 5.699], [3.326, 4.037, 11.163], [6.623, 0.527, 3.793], [9.168, 0.033, 5.694], [1.266, 1.963, 0.189], [2.12, 11.346, 9.289], [9.194, 7.394, 0.082], [4.034, 3.679, 4.191], [11.487, 7.356, 5.868], [4.452, 5.331, 2.227], [2.426, 8.822, 2.214], [9.044, 10.356, 11.132], [0.845, 10.615, 6.166], [10.154, 5.966, 8.744], [9.664, 8.014, 3.195], [1.852, 5.887, 3.838]], "Ba": [[10.133, 0.547, 2.405], [10.741, 1.567, 9.051], [7.06, 8.65, 5.38], [2.952, 1.479, 6.549], [6.415, 1.199, 7.036], [6.049, 9.055, 1.3], [11.253, 9.018, 9.059], [1.553, 4.729, 7.468], [7.252, 4.125, 10.298], [8.423, 4.308, 5.789], [10.364, 4.679, 1.849], [3.653, 0.661, 1.865], [3.147, 8.043, 7.191]], "O": [[0.592, 5.848, 0.174], [6.287, 0.195, 2.102], [0.563, 2.462, 6.847], [9.973, 7.023, 10.13], [7.418, 2.674, 1.243], [2.752, 2.501, 4.001], [1.006, 4.54, 3.128], [2.092, 4.34, 9.962], [9.33, 1.749, 6.264], [1.404, 6.456, 5.411], [5.131, 0.038, 4.65], [8.29, 6.016, 0.721], [7.786, 4.741, 3.159], [1.129, 9.876, 1.969], [10.134, 9.671, 2.957], [1.004, 1.655, 1.917], [8.489, 0.25, 0.323], [4.481, 10.087, 11.05], [3.755, 0.351, 8.901], [2.929, 2.517, 0.291], [8.642, 5.515, 8.081], [11.492, 3.076, 11.427], [3.551, 5.362, 3.791], [2.407, 10.821, 5.351], [7.792, 8.327, 7.867], [3.77, 7.435, 9.717], [6.912, 2.226, 4.141], [1.088, 11.341, 7.803], [0.456, 8.951, 6.366], [11.185, 2.455, 4.1], [5.094, 3.713, 2.716], [11.0, 4.509, 9.205], [6.522, 3.542, 7.71], [8.159, 11.374, 4.286], [6.339, 10.788, 8.831], [5.793, 1.028, 10.995], [4.81, 4.579, 10.513], [4.649, 8.991, 5.621], [3.22, 5.26, 0.976], [6.379, 6.37, 9.415], [2.132, 9.619, 9.625], [9.164, 10.555, 9.395], [10.694, 10.074, 0.063], [10.995, 11.551, 5.52], [1.828, 7.161, 2.617], [7.956, 7.646, 3.061], [3.756, 9.638, 2.978], [1.219, 0.768, 10.449], [5.699, 6.465, 1.98], [4.569, 3.618, 5.818], [10.376, 7.602, 1.519], [10.284, 7.193, 4.605], [4.103, 5.48, 7.857], [8.257, 10.744, 6.848], [11.164, 6.664, 7.477], [2.779, 8.103, 0.579], [6.488, 6.075, 6.5], [8.221, 8.859, 11.547]]}}, "structure_relaxed_by_dft": {"cubic_cell_side_angstrom": 11.528, "positions_angstrom": {"Al": [[6.828, 3.305, 2.765], [7.387, 6.195, 2.219], [3.955, 10.202, 4.671], [5.398, 4.67, 6.949], [11.153, 9.299, 1.536], [1.946, 6.491, 0.924], [1.129, 2.791, 3.27], [4.687, 5.954, 9.46], [7.31, 6.626, 7.986], [6.946, 1.072, 0.683], [7.811, 9.962, 8.36], [0.471, 4.494, 10.557], [5.097, 11.339, 9.925], [3.319, 8.807, 10.599], [10.973, 1.833, 5.67], [3.319, 4.001, 11.152], [6.576, 0.555, 3.779], [9.124, 0.029, 5.664], [1.239, 1.939, 0.186], [2.112, 11.299, 9.246], [9.206, 7.365, 0.081], [4.016, 3.665, 4.167], [11.448, 7.33, 5.849], [4.436, 5.335, 2.212], [2.44, 8.783, 2.223], [9.031, 10.332, 11.096], [0.832, 10.586, 6.116], [10.139, 5.936, 8.708], [9.666, 7.996, 3.174], [1.84, 5.874, 3.832]], "Ba": [[10.065, 0.565, 2.396], [10.71, 1.574, 8.996], [7.055, 8.59, 5.363], [2.959, 1.465, 6.525], [6.379, 1.175, 7.008], [6.078, 9.084, 1.314], [11.211, 9.006, 8.997], [1.573, 4.706, 7.441], [7.245, 4.057, 10.242], [8.417, 4.282, 5.743], [10.287, 4.578, 1.842], [3.541, 0.593, 1.912], [3.119, 8.017, 7.202]], "O": [[0.56, 5.789, 0.193], [6.21, 0.252, 2.088], [0.569, 2.452, 6.807], [9.973, 6.993, 10.09], [7.447, 2.675, 1.257], [2.718, 2.496, 3.989], [0.983, 4.538, 3.116], [2.084, 4.303, 9.947], [9.288, 1.738, 6.261], [1.405, 6.445, 5.406], [5.088, 0.07, 4.636], [8.304, 5.985, 0.72], [7.753, 4.751, 3.156], [1.186, 9.897, 1.967], [10.158, 9.653, 2.974], [0.953, 1.656, 1.919], [8.428, 0.227, 0.343], [4.454, 10.086, 11.041], [3.742, 0.35, 8.869], [2.904, 2.485, 0.32], [8.632, 5.476, 8.041], [11.42, 3.035, 11.37], [3.538, 5.352, 3.777], [2.386, 10.795, 5.295], [7.798, 8.286, 7.856], [3.771, 7.397, 9.716], [6.892, 2.247, 4.144], [1.088, 11.297, 7.756], [0.433, 8.931, 6.331], [11.094, 2.491, 4.079], [5.078, 3.712, 2.691], [10.971, 4.466, 9.152], [6.515, 3.517, 7.685], [8.105, 11.349, 4.257], [6.318, 10.736, 8.817], [5.814, 1.08, 10.905], [4.81, 4.534, 10.503], [4.66, 9.02, 5.699], [3.196, 5.248, 0.974], [6.376, 6.317, 9.387], [2.131, 9.575, 9.584], [9.144, 10.551, 9.36], [10.68, 10.093, 0.08], [10.951, 11.527, 5.476], [1.803, 7.146, 2.62], [7.95, 7.66, 3.008], [3.788, 9.556, 3.007], [1.211, 0.756, 10.402], [5.687, 6.467, 1.955], [4.55, 3.602, 5.797], [10.387, 7.611, 1.504], [10.229, 7.154, 4.602], [4.101, 5.448, 7.851], [8.222, 10.689, 6.814], [11.157, 6.649, 7.462], [2.745, 8.076, 0.58], [6.478, 6.051, 6.477], [8.225, 8.824, 11.496]]}}, "run_times": ["melt and quench on the learned potential PET-MAD-S 1.6 (with VASP's single points, to correct its pressure), 6 runs (101 to 103 atoms): 4,924 to 9,856 s each on 4 vCPUs (AMD EPYC).", "r²SCAN+rVV10 relaxation in VASP, 6 runs (101 to 103 atoms): 265 to 684 s each on 16 vCPUs (AMD EPYC, Intel Xeon).", "r²SCAN response to a field in VASP, 4 runs (101 to 103 atoms): 954 to 1,617 s each on 16 vCPUs (AMD EPYC, Intel Xeon).", "r²SCAN+rVV10 force constants in VASP, 4 runs (101 to 103 atoms): 597 to 653 s each on 16 vCPUs (AMD EPYC, Intel Xeon).", "r²SCAN+rVV10 elastic constants in VASP, 6 runs (101 to 103 atoms): 784 to 1,242 s each on 16 vCPUs (AMD EPYC, Intel Xeon).", "HSE06 levels in VASP, 4 runs (101 to 103 atoms): 160 to 238 s each on 16 vCPUs (AMD EPYC, Intel Xeon).", "r²SCAN optical spectrum in VASP, 4 runs (101 to 103 atoms): 512 to 1,064 s each on 16 vCPUs (AMD EPYC)."]}